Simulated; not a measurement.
{"property": "formation energy and charge levels of a defect in a 2D semiconductor or insulator", "host": "monolayer GaS (GaSe type)", "formula": "GaS", "defect": "Ga on a site of S", "symbol": "Ga_S", "series": ["Atoms on a site of S, in monolayer GaS, with what is put in changing", "Monolayers with Ga on the site of an anion, with the host changing"], "method": "Plane-wave PAW DFT in our DFT code, on a free-standing monolayer that repeats only in its plane, with no symmetry and no vibrations. r²SCAN+rVV10 made 79 rough relaxations in a cell of 48 sites at one k-point, from different sites, remade bonds, random moves and net spins, and from the lowest neutral shapes among 120 relaxations in the learned potential PET-MAD and in another. r²SCAN+rVV10 relaxed the lowest few at each charge in the main cell of 144 sites at Γ, and HSE06, which has no dispersion here, relaxed the lowest few of those, and each charge's shape at the next. r²SCAN+rVV10 also tried HSE06's lowest. rev-vdW-DF2 relaxed only r²SCAN+rVV10's lowest, or failing that HSE06's. Each of these three functionals has its own lattice, which is held. Forces were brought under 0.025 eV/Å. The charges from −2 to +2 were tried. The screened hybrid is a single point on HSE06's structure. It is r²SCAN with a share of exact exchange that follows the sheet's calculated screening, from 15% at short range to 100% at long range. Spin–orbit coupling is only in the values that name it, which are single points with any moment along the normal. Each listed charge's lowest state in the main cell was tested by our DFT code's search for lower electronic states. A charged cell is corrected to a lone defect by our own form of the dielectric-slab correction (after Komsa and others, Phys. Rev. X 4, 031044), with r²SCAN+rVV10's static polarisabilities and the far atoms' potentials.", "lab_check_and_known_error": "This kind missed its lab check for levels, sites and ionisation energies, and passed it for the type of doping. The levels were measured by tunnelling in Mo and W dichalcogenides on substrates, while these sheets are free, and are themselves uncertain by 0.1 to 0.35 eV. With spin–orbit shifts added, HSE06's one-electron levels missed 21 measured depths by 0.30 eV on average (14% of the gap, against a mark of 10%), mostly by being shallower, and ordered 87% of clearly different pairs rightly. Its charge transition levels missed 12 by 0.29 eV (15%), the screened hybrid's by 0.27 (14%), and both ordered only 55% rightly. HSE06 had the measured type of doping in 24 of 26 cases, and the site, shape or spin in 10 of 14, some of them measured on thicker crystals, and two hosts' ionisation energies missed by 3% on average. Before doubtful measurements were set aside those were 25 of 29, 10 of 15 and, for three hosts, 6%. No formation energy was checked against a measurement. In r²SCAN+rVV10, and mostly in Mo and W dichalcogenides, a cell about twice as large moved formation energies and levels by 0.02 eV on average (under 1% of the mean energy or gap), though a shallow carrier's can move by 0.2. In that functional VASP repeated 49 formation energies to 0.02 eV on average (0.7% of their mean size), and 99 levels to under 0.01 eV (0.3% of the gap). In 59 cases from across this kind, a search with three times the starts found an HSE06 state that was over 0.1 eV lower (4% of a typical gap) at 10 of 195 charges, by up to 0.85 eV, though at none in a Mo or W dichalcogenide.", "definitions": "A defect counts as named while its guests stay near their sites and no other atom leaves its own by most of a bond. Other defects of the same atoms, such as swaps, weren't searched in full. Charge transition levels are thermodynamic, between the lowest shapes and spins found at each charge, and include the weakly screened energy of charging a sheet in vacuum. Of the band gaps, only the screened hybrid's and G₀W₀'s have that energy too, so a level just beyond another method's edge (a negative depth) can be inside a free sheet's gap. The screened hybrid's depths can be a few tenths of an eV too large, as its gap is mostly wider than G₀W₀'s and lacks spin–orbit coupling. A substrate or a dielectric would narrow the gap, and make donors and acceptors shallower. A carrier spreads over the cell if its mean weight on the outer half of the atoms is over 60% of that on all. A charge that is only such a carrier isn't counted, and a method that doesn't hold a charge has no value for its levels. A defect that is positive at mid-gap acts as a donor, and one that is negative as an acceptor, while a neutral one may still be a deep trap. There two charges are given where a level lies within 0.1 eV, and a neutral defect's spread carrier counts as given up. The screening length is 2π times the in-plane polarisability. One-electron levels are Kohn–Sham eigenvalues above that method's valence band, aligned by the far atoms with no charge correction. They're among the ten bands on either side of the last filled one, less those that spread over the cell. Without spin or spin–orbit coupling each holds two electrons. HSE06's solid reservoirs have r²SCAN+rVV10's cells, which are scaled to its own minimum unless they hold layers, chains or molecules. In a limit that is rich in one of the host's elements, the monolayer sets the other's, and no further compound is considered. A method in which the monolayer is unstable against its elements has no such limits. Heights count from the bent sheet, and nearest atoms are in Å from the defect's middle, with z along the normal. Moments are Hirshfeld's. A small v is a vacancy.", "notes": ["In the screened hybrid the charge +2 isn't listed as stable, since it's the lowest only at Fermi levels where the perfect sheet itself traps carriers, or within 0.05 eV of those."], "host_values": {"lattice_constants_Å": {"HSE06": [3.598], "r²SCAN+rVV10": [3.577], "rev-vdW-DF2": [3.61]}, "bonds_in_HSE06_Å": {"Ga–S": [2.33], "Ga–Ga": [2.46]}, "band_gap_eV": {"HSE06": 3.24, "screened hybrid": 4.29, "r²SCAN+rVV10": 2.81, "rev-vdW-DF2": 2.43, "r²SCAN+rVV10 with spin–orbit coupling": 2.8, "G₀W₀ from r²SCAN, on HSE06's structure": 4.25}, "valence_band_from_the_vacuum_eV": {"HSE06": -6.78, "screened hybrid": -7.34, "r²SCAN+rVV10": -6.49, "rev-vdW-DF2": -6.45, "r²SCAN+rVV10 with spin–orbit coupling": -6.49}, "static_screening_length_in_r²SCAN+rVV10_Å": 32.8, "carriers_trapped_by_the_perfect_sheet": {"about": "In the same cells and methods, the sheet with no defect was searched for a pair of holes or of electrons that traps itself, from joined atoms and broken bonds, and in HSE06 for a single carrier, from a few distortions. A positive depth means that they are lower trapped than in the band, and a negative one that the state is metastable. No barrier to trapping was calculated, and none of this was checked against a measurement.", "states": [{"carriers": "two electrons", "structure_in_HSE06": "Of the host's atoms, these have drawn together: Ga–Ga from 4.36 to 2.71 Å. Of the host's atoms, these have drawn apart: Ga–S from 2.33 to 3.26 Å and Ga–S from 2.33 to 3.27 Å.", "transition": "(0/-2)", "below_the_conduction_band_eV": {"HSE06": -0.64, "screened hybrid": -0.13, "r²SCAN+rVV10": -0.77}}, {"carriers": "a hole", "structure_in_HSE06": "No bond is made or broken. The largest moment is 0.12 μB, on Ga.", "transition": "(+1/0)", "above_the_valence_band_eV": {"HSE06": -0.27, "screened hybrid": 0.25}}, {"carriers": "two holes", "structure_in_HSE06": "Of the host's atoms, these have drawn apart: Ga–Ga from 2.46 to 4.32 Å.", "transition": "(+2/0)", "above_the_valence_band_eV": {"HSE06": -0.43, "screened hybrid": 0.01, "r²SCAN+rVV10": -0.83}}]}, "formation_energy_eV_per_formula_unit": {"HSE06": -1.55, "r²SCAN+rVV10": -1.46, "rev-vdW-DF2": -1.28}}, "formation_energy_when_neutral_eV": {"from solid Ga (Cmce) and α-S": {"HSE06": 3.9, "r²SCAN+rVV10": 3.96, "rev-vdW-DF2": 3.58}, "Ga-rich": {"HSE06": 2.35, "r²SCAN+rVV10": 2.49, "rev-vdW-DF2": 2.3}, "S-rich": {"HSE06": 5.45, "r²SCAN+rVV10": 5.42, "rev-vdW-DF2": 4.86}}, "charge_with_the_Fermi_level_at_mid_gap": {"HSE06": "0", "screened hybrid": "0", "r²SCAN+rVV10": "0", "rev-vdW-DF2": "0"}, "charges_stable_within_the_gap": {"HSE06": [1, 0, -1], "screened hybrid": [1, 0, -1]}, "charge_transition_levels": [{"transition": "(+2/+1)", "caution": "Some of these results are doubtful; see the notes after them.", "from_the_vacuum_eV": {"HSE06": -6.99, "screened hybrid": -7.13, "r²SCAN+rVV10": -7.0, "rev-vdW-DF2": -6.97, "r²SCAN+rVV10 with spin–orbit coupling": -7.0}, "above_the_valence_band_eV": {"HSE06": -0.22, "screened hybrid": 0.21, "r²SCAN+rVV10": -0.51, "rev-vdW-DF2": -0.53, "r²SCAN+rVV10 with spin–orbit coupling": -0.51}, "below_the_conduction_band_eV": {"HSE06": 3.46, "screened hybrid": 4.09, "r²SCAN+rVV10": 3.32, "rev-vdW-DF2": 2.96, "r²SCAN+rVV10 with spin–orbit coupling": 3.32}, "notes_on_the_results": {"caution": ["In HSE06 and the screened hybrid the perfect sheet's own level for trapped holes is deeper than this one or within 0.2 eV of it, so in this step the defect holds them little better, if at all. At the charge +1 the same atoms were 0.2 eV lower as another defect, in r²SCAN+rVV10's rough search, which isn't counted."]}}, {"transition": "(+1/0)", "caution": "Some of these results are doubtful; see the notes after them.", "from_the_vacuum_eV": {"HSE06": -5.95, "screened hybrid": -6.05, "r²SCAN+rVV10": -5.97, "rev-vdW-DF2": -6.07, "r²SCAN+rVV10 with spin–orbit coupling": -5.97}, "above_the_valence_band_eV": {"HSE06": 0.83, "screened hybrid": 1.28, "r²SCAN+rVV10": 0.52, "rev-vdW-DF2": 0.38, "r²SCAN+rVV10 with spin–orbit coupling": 0.52}, "below_the_conduction_band_eV": {"HSE06": 2.41, "screened hybrid": 3.01, "r²SCAN+rVV10": 2.28, "rev-vdW-DF2": 2.05, "r²SCAN+rVV10 with spin–orbit coupling": 2.29}, "notes_on_the_results": {"caution": ["At the charge +1 the same atoms were 0.2 eV lower as another defect, in r²SCAN+rVV10's rough search, which isn't counted."]}}, {"transition": "(0/-1)", "from_the_vacuum_eV": {"HSE06": -4.99, "screened hybrid": -5.04, "r²SCAN+rVV10": -4.95, "rev-vdW-DF2": -5.09, "r²SCAN+rVV10 with spin–orbit coupling": -4.95}, "above_the_valence_band_eV": {"HSE06": 1.79, "screened hybrid": 2.29, "r²SCAN+rVV10": 1.54, "rev-vdW-DF2": 1.36, "r²SCAN+rVV10 with spin–orbit coupling": 1.54}, "below_the_conduction_band_eV": {"HSE06": 1.45, "screened hybrid": 2.0, "r²SCAN+rVV10": 1.26, "rev-vdW-DF2": 1.07, "r²SCAN+rVV10 with spin–orbit coupling": 1.26}}, {"transition": "(-1/-2)", "from_the_vacuum_eV": {"HSE06": -2.87, "screened hybrid": -2.9, "r²SCAN+rVV10": -2.96, "rev-vdW-DF2": -3.24, "r²SCAN+rVV10 with spin–orbit coupling": -2.95}, "above_the_valence_band_eV": {"HSE06": 3.91, "screened hybrid": 4.44, "r²SCAN+rVV10": 3.54, "rev-vdW-DF2": 3.21, "r²SCAN+rVV10 with spin–orbit coupling": 3.54}, "below_the_conduction_band_eV": {"HSE06": -0.67, "screened hybrid": -0.14, "r²SCAN+rVV10": -0.73, "rev-vdW-DF2": -0.78, "r²SCAN+rVV10 with spin–orbit coupling": -0.73}, "notes_on_the_results": {"caution": ["In HSE06 and the screened hybrid the perfect sheet's own level for trapped electrons is deeper than this one or within 0.2 eV of it, so in this step the defect holds them little better, if at all."]}}], "agreement_of_the_methods": "HSE06, r²SCAN+rVV10 and rev-vdW-DF2 agree on the sign of the formation energy from the elements, and span 0.38 eV, or 10% of the largest. HSE06, screened hybrid, r²SCAN+rVV10 and rev-vdW-DF2 agree on its charge at mid-gap. From the vacuum, the 4 functionals' (+2/+1) levels span 0.16 eV, or 5% of HSE06's gap. From the vacuum, the 4 functionals' (+1/0) levels span 0.12 eV, or 4% of HSE06's gap. From the vacuum, the 4 functionals' (0/-1) levels span 0.14 eV, or 4% of HSE06's gap. From the vacuum, the 4 functionals' (-1/-2) levels span 0.37 eV, or 11% of HSE06's gap.", "states": [{"charge": 2, "method": "HSE06", "net_spin_μB": 1, "structure": "One Ga lies 1.69 Å inwards from a site of S, with 1 S at 2.45 Å and 3 Ga at 2.53 (×2) and 2.58 Å.", "largest_moments_μB": ["Ga 0.21", "Ga 0.16", "Ga 0.16", "Ga 0.08", "Ga 0.07"], "Bader_charges_e": ["Ga +0.28"], "one_electron_levels_in_the_gap_eV": {"HSE06": ["0.43: up, filled, 71% on Ga, 29% on S", "1.25: up, empty, 73% on Ga, 27% on S", "2.75: up, empty, 62% on Ga, 38% on S", "3.03 (×2): up, empty, 63% on Ga, 37% on S", "3.22: up, empty, 61% on Ga, 39% on S", "1.33 (×2): down, empty, 73% on Ga, 27% on S", "2.81: down, empty, 61% on Ga, 39% on S", "3.07 (×2): down, empty, 62% on Ga, 38% on S", "3.23: down, empty, 61% on Ga, 39% on S"], "r²SCAN+rVV10 with spin–orbit coupling": ["0.32: filled", "0.78: empty", "0.85: empty", "0.92: empty", "2.37: empty", "2.41: empty", "2.61 (×3): empty", "2.64: empty", "2.76 (×2): empty", "2.80: empty"]}, "charge_correction_eV": 3.13, "nearest_atoms": ["Ga 0.01 -0.01 0.61", "S 0.07 -0.04 -1.83", "Ga 2.11 1.30 1.14", "Ga -0.08 -2.48 1.14", "Ga -2.16 1.24 1.25", "Ga -1.91 1.11 -1.33", "Ga 0.00 -2.44 -1.35", "Ga 2.12 1.23 -1.35", "S 1.78 -3.12 2.29", "S 3.60 0.02 2.30"]}, {"charge": 1, "method": "HSE06", "net_spin_μB": 2, "structure": "One Ga lies 1.43 Å inwards from a site of S, with 3 Ga at 2.49 Å and 1 S at 2.56 Å.", "largest_moments_μB": ["Ga 0.44", "Ga 0.22", "Ga 0.22", "Ga 0.22", "Ga 0.08", "Ga 0.08", "Ga 0.08"], "Bader_charges_e": ["Ga +0.21"], "one_electron_levels_in_the_gap_eV": {"HSE06": ["0.56 (×2): up, filled, 71% on Ga, 29% on S", "2.94: up, empty, 63% on Ga, 37% on S", "1.62 (×2): down, empty, 74% on Ga, 26% on S", "3.03: down, empty, 62% on Ga, 38% on S"], "r²SCAN+rVV10 with spin–orbit coupling": ["0.47 (×2): filled", "1.18 (×2): empty", "2.55: empty", "2.62: empty"]}, "charge_correction_eV": 0.8, "nearest_atoms": ["Ga 0.00 0.00 0.94", "Ga -2.14 1.23 1.24", "Ga 0.00 -2.47 1.24", "Ga 2.14 1.24 1.24", "S 0.00 0.00 -1.62", "Ga 0.00 -2.37 -1.23", "Ga -2.05 1.18 -1.23", "Ga 2.06 1.19 -1.23"], "next_states_found": [{"higher_by_eV": {"HSE06": 0.05}, "net_spin_μB": 2, "structure": "One Ga lies 0.77 Å inwards from a site of S, with 3 Ga at 2.48 Å."}, {"higher_by_eV": {"HSE06": 0.12}, "net_spin_μB": 0, "structure": "One Ga lies 1.47 Å inwards from a site of S, with 3 Ga at 2.44 and 2.50 (×2) Å and 1 S at 2.54 Å. Its moments are opposed (a broken-symmetry state), so this isn't a true gap between multiplets."}]}, {"charge": 0, "method": "HSE06", "net_spin_μB": 1, "structure": "One Ga lies 0.49 Å inwards and 0.08 Å sideways from a site of S, with 3 Ga at 2.38 (×2) and 2.49 Å.", "largest_moments_μB": ["Ga 0.27", "Ga 0.24", "Ga 0.06", "Ga 0.06"], "Bader_charges_e": ["Ga +0.08"], "one_electron_levels_in_the_gap_eV": {"HSE06": ["0.63: up, filled, 71% on Ga, 29% on S", "0.72: up, filled, 72% on Ga, 28% on S", "2.82: up, empty, 76% on Ga, 24% on S", "0.84: down, filled, 73% on Ga, 27% on S", "1.74: down, empty, 75% on Ga, 25% on S", "2.94: down, empty, 74% on Ga, 26% on S"], "r²SCAN+rVV10 with spin–orbit coupling": ["0.55: filled", "0.69: filled", "0.77: filled", "1.29: empty", "2.35: empty", "2.45: empty"]}, "nearest_atoms": ["Ga 0.00 0.00 1.89", "Ga -2.07 1.02 1.33", "Ga 2.08 1.01 1.33", "Ga 0.01 -2.42 1.29", "S 1.86 3.10 2.37", "S -1.86 3.10 2.37", "S -1.85 -3.26 2.38", "S 1.86 -3.26 2.38", "Ga 1.93 1.02 -1.13", "Ga -1.92 1.03 -1.13"], "next_states_found": [{"higher_by_eV": {"HSE06": 0.2}, "net_spin_μB": 1, "structure": "One Ga lies 1.26 Å outwards and 0.36 Å sideways from a site of S, with 2 Ga at 2.88 and 3.05 Å. From it, that site's other neighbours are 1 Ga at 3.14 Å. Of the host's atoms, these have drawn together: Ga–Ga from 3.60 to 2.80 Å."}]}, {"charge": -1, "method": "HSE06", "net_spin_μB": 0, "structure": "One Ga lies 0.38 Å inwards from a site of S, with 3 Ga at 2.35 Å. The sheet bends by 0.2 Å across the cell.", "Bader_charges_e": ["Ga +0.06"], "one_electron_levels_in_the_gap_eV": {"HSE06": ["0.02 (×2): filled, 64% on S, 36% on Ga", "0.10: filled, 61% on S, 39% on Ga", "1.12 (×2): filled, 73% on Ga, 26% on S", "3.13: empty, 71% on Ga, 29% on S"], "r²SCAN+rVV10 with spin–orbit coupling": ["0.02 (×4): filled", "0.09 (×2): filled", "1.06 (×2): filled", "1.09 (×2): filled", "2.68 (×2): empty"]}, "charge_correction_eV": 0.75, "nearest_atoms": ["Ga 0.00 0.00 2.06", "Ga 0.00 -2.27 1.46", "Ga -1.97 1.14 1.46", "Ga 1.97 1.14 1.46", "S 1.87 3.26 2.43", "S -1.87 3.26 2.43", "S 1.89 -3.26 2.43", "S 3.76 -0.01 2.43", "S -1.89 -3.26 2.43", "S -3.76 -0.01 2.43", "Ga 0.00 -2.19 -1.02", "Ga -1.89 1.09 -1.02", "Ga 1.90 1.09 -1.02"]}, {"charge": -2, "method": "HSE06", "net_spin_μB": 1, "structure": "One Ga lies 0.34 Å outwards from a site of S, with 3 Ga at 2.40 Å. The sheet bends by 0.2 Å across the cell.", "largest_moments_μB": ["Ga 0.52", "Ga 0.06", "Ga 0.06", "Ga 0.06"], "Bader_charges_e": ["Ga -0.03"], "one_electron_levels_in_the_gap_eV": {"HSE06": ["0.03 (×2): up, filled, 63% on S, 37% on Ga", "0.16 (×3): up, filled, 63% on S, 37% on Ga", "1.40 (×2): up, filled, 73% on Ga, 27% on S", "2.08: up, filled, 83% on Ga, 17% on S", "0.04 (×2): down, filled, 63% on S, 37% on Ga", "0.18 (×2): down, filled, 64% on S, 36% on Ga", "0.26: down, filled, 61% on S, 39% on Ga", "1.54 (×2): down, filled, 73% on Ga, 27% on S", "3.18: down, empty, 73% on Ga, 27% on S"], "r²SCAN+rVV10 with spin–orbit coupling": ["0.03 (×4): filled", "0.17 (×5): filled", "0.25: filled", "1.36 (×2): filled", "1.47 (×2): filled", "1.90: filled", "2.76: empty"]}, "charge_correction_eV": 3.13, "nearest_atoms": ["Ga 0.00 0.00 2.84", "Ga 0.00 -2.05 1.60", "Ga -1.77 1.02 1.59", "Ga 1.77 1.02 1.59", "S -1.86 3.27 2.44", "S -3.76 -0.02 2.44", "S 1.90 -3.25 2.44", "S 3.76 -0.02 2.44", "S 1.86 3.27 2.44", "S -1.90 -3.25 2.44", "Ga 0.00 -2.13 -0.92", "Ga -1.84 1.06 -0.92", "Ga 1.84 1.06 -0.92"], "next_states_found": [{"higher_by_eV": {"HSE06": 0.17}, "net_spin_μB": 1, "structure": "One Ga lies 1.01 Å outwards and 0.15 Å sideways from a site of S, with 3 Ga at 2.61 (×2) and 2.69 Å. Around a taken site of S, Ga–Ga has closed from 3.60 to 2.92 Å and Ga–Ga has closed from 3.60 to 2.93 Å."}]}], "lowest_neutral_shapes_of_the_search": [{"method": "r²SCAN+rVV10, roughly, in the small cell", "above_the_lowest_eV": 0.0, "net_spin_μB": 1, "structure": "One Ga lies 0.52 Å inwards and 0.06 Å sideways from a site of S, with 3 Ga at 2.35 (×2) and 2.44 Å."}, {"method": "r²SCAN+rVV10, roughly, in the small cell", "above_the_lowest_eV": 0.29, "net_spin_μB": 1, "structure": "One Ga lies 1.20 Å outwards and 0.35 Å sideways from a site of S, with 2 Ga at 2.83 and 2.95 Å. From it, that site's other neighbours are 1 Ga at 3.10 Å. Around a taken site of S, Ga–Ga has closed from 3.58 to 2.83 Å."}, {"method": "r²SCAN+rVV10, roughly, in the small cell", "above_the_lowest_eV": 0.44, "net_spin_μB": 1, "structure": "One Ga lies 1.13 Å outwards and 0.17 Å sideways from a site of Ga, with 2 S at 2.27 Å and 1 Ga at 2.29 Å. From it, that site's other neighbours are 1 Ga at 3.45 Å. One Ga lies 1.17 Å inwards and 0.36 Å sideways from a site of S, with 4 Ga at 2.29, 2.41, 2.43 and 2.54 Å. Those two sites are 2.33 Å apart."}], "run_times": ["r²SCAN+rVV10 single point in our DFT code (48 atoms): 14 s on 4 vCPUs (AMD EPYC).", "r²SCAN+rVV10 rough relaxations of the search, up to eight in turn, in our DFT code, 19 runs (48 atoms): 40 to 2,350 s each on 4 vCPUs (AMD EPYC, Intel Xeon).", "relaxations with a learned potential, and not DFT (48 atoms): 7 s on one shared H100.", "relaxations with the learned potential PET-MAD, and not DFT (48 atoms): 94 s on 16 vCPUs (AMD EPYC).", "r²SCAN+rVV10 single point in our DFT code, 7 runs (144 atoms): 38 to 143 s each on 16 vCPUs (AMD EPYC).", "r²SCAN+rVV10 relaxation in our DFT code, 12 runs (144 atoms): 73 to 395 s each on 16 vCPUs (AMD EPYC, Intel Xeon).", "HSE06 single point in our DFT code (144 atoms): 14 s on one H200.", "HSE06 relaxation in our DFT code, 11 runs (144 atoms): 14 to 35 s each on one H200.", "HSE06 relaxation in our DFT code (144 atoms): 13 s on one H100.", "HSE06 relaxation in our DFT code, 4 runs (144 atoms): 234 to 617 s each on 16 vCPUs (AMD EPYC, Intel Xeon).", "HSE06 search for a lower electronic state in our DFT code, 4 runs (144 atoms): 27 to 32 s each on one H200.", "r²SCAN+rVV10 search for a lower electronic state in our DFT code, 7 runs (144 atoms): 162 to 1,443 s each on 16 vCPUs (AMD EPYC, Intel Xeon).", "screened hybrid single point in our DFT code (144 atoms): 35 s on one H200.", "screened hybrid single point with a search for a lower electronic state in our DFT code, 4 runs (144 atoms): 54 to 104 s each on one H200.", "rev-vdW-DF2 single point in our DFT code (144 atoms): 43 s on 16 vCPUs (AMD EPYC).", "rev-vdW-DF2 relaxation with a search for a lower electronic state in our DFT code, 5 runs (144 atoms): 89 to 275 s each on 16 vCPUs (AMD EPYC, Intel Xeon).", "r²SCAN+rVV10 spin–orbit single point in our DFT code (144 atoms): 12 s on one H200.", "r²SCAN+rVV10 spin–orbit single point with a search for a lower electronic state in our DFT code, 4 runs (144 atoms): 16 to 31 s each on one H200.", "HSE06 search for a lower electronic state in our DFT code (144 atoms): 1,051 s on 16 vCPUs (AMD EPYC).", "HSE06 search for a lower electronic state in our DFT code (144 atoms): 37 s on one H100.", "screened hybrid single point with a search for a lower electronic state in our DFT code (144 atoms): 107 s on one H100.", "r²SCAN+rVV10 spin–orbit single point with a search for a lower electronic state in our DFT code (144 atoms): 35 s on one H100."]}